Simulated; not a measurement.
{"series": "Core levels after a step on hydroxylated α-Al₂O₃(0001), with 15.3 bridging OH per nm²: WCl₅ loses one Cl after another, the first as it arrives from the gas", "what_changes": "the number of ligands already lost", "about": "These values are gathered from the members' own records, and the series may have further members that aren't given here. A pair of members is compared in the methods that have both. The methods disagree on it if two put it in opposite orders, each by more than any stated margin, and it's otherwise too close to tell if one is within that margin. Signs are counted likewise. A percentage is null where the mean size is within the margin. Agreement between methods doesn't show that they're right.", "quantities": [{"quantity": "W 4f7/2 binding energy from the clean face's vacuum level, in eV", "methods_and_checks": ["Plane-wave PAW DFT in VASP 6.6.1, as the difference of total energies with and without a core hole, corrected on a surface for the hole's periodic images. Each functional takes the same structure, which r²SCAN+rVV10 in our DFT code relaxed, mostly from a learned potential's proposal. Each element's binding energies are tied to one measured line, so the functionals' agreement on their size shows little, and it's their changes between members that test them. The runs have a frozen core, and on our test molecules r²SCAN's 2p shifts of Al, Si, P and S were on average 6 to 7% larger than all-electron PySCF's, by up to 0.6 eV, and some metals' were off by as large a share or more. A small shift whose initial- and final-state parts nearly cancel can be off by a larger one. A member with unlike atoms of an element gives the sort that its note names. Unless the quantity names an element, that atom can be of another element from one member to the next, as the one that binds comes first. Outside metals each face has its own zero, its vacuum level, so a change of binding energy between faces includes that of their potentials, and spectra wouldn't show it as it stands. Members can differ in their site and coverage, and their own records have the known errors."], "members": [{"member": "0", "note": "4f7/2 of W in Cl4W, bonded to 4 Cl, and to O of the surface; its own record has a doubt; its sort is unchecked against measurements. Its energy was slow to settle, probably as electrons drifted into a level that the hole pulls down, so every functional's value may include some or all of that transfer.", "r²SCAN": 39.19, "HSE06": 39.46, "PBEsol": 38.77}, {"member": "1", "note": "4f7/2 of W in Cl3W, bonded to 3 Cl, and to 3 O of the surface; its own record has a doubt; its sort is unchecked against measurements. Its energy was slow to settle, probably as electrons drifted into a level that the hole pulls down, so every functional's value may include some or all of that transfer.", "r²SCAN": 38.55, "HSE06": 38.88, "PBEsol": 38.08}], "agreement": {"margin": 0.1, "all methods": {"on_each_member's_sign": {"agree": 2, "disagree": 0}, "on_each_pair's_order": {"agree": 1, "disagree": 0}}, "HSE06 against r²SCAN": {"on_each_member's_sign": {"agree": 2, "disagree": 0}, "on_each_pair's_order": {"agree": 1, "disagree": 0}, "mean_difference": 0.3, "mean_absolute_difference_as_percent_of_the_mean_size": 0.8, "mean_absolute_difference_in_changes_between_members_as_percent_of_their_mean_size": 9.4}, "PBEsol against r²SCAN": {"on_each_member's_sign": {"agree": 2, "disagree": 0}, "on_each_pair's_order": {"agree": 1, "disagree": 0}, "mean_difference": -0.445, "mean_absolute_difference_as_percent_of_the_mean_size": 1.1, "mean_absolute_difference_in_changes_between_members_as_percent_of_their_mean_size": 7.8}}}, {"quantity": "Cl 2p3/2 binding energy from the clean face's vacuum level, in eV", "methods_and_checks": ["Plane-wave PAW DFT in VASP 6.6.1, as the difference of total energies with and without a core hole, corrected on a surface for the hole's periodic images. Each functional takes the same structure, which r²SCAN+rVV10 in our DFT code relaxed, mostly from a learned potential's proposal. Each element's binding energies are tied to one measured line, so the functionals' agreement on their size shows little, and it's their changes between members that test them. The runs have a frozen core, and on our test molecules r²SCAN's 2p shifts of Al, Si, P and S were on average 6 to 7% larger than all-electron PySCF's, by up to 0.6 eV, and some metals' were off by as large a share or more. A small shift whose initial- and final-state parts nearly cancel can be off by a larger one. A member with unlike atoms of an element gives the sort that its note names. Unless the quantity names an element, that atom can be of another element from one member to the next, as the one that binds comes first. Outside metals each face has its own zero, its vacuum level, so a change of binding energy between faces includes that of their potentials, and spectra wouldn't show it as it stands. Members can differ in their site and coverage, and their own records have the known errors."], "members": [{"member": "0", "note": "2p3/2 of Cl in Cl4W, bonded to W; its sort is unchecked against measurements", "r²SCAN": 203.31, "HSE06": 203.34, "PBEsol": 203.36}, {"member": "1", "note": "2p3/2 of Cl in Cl3W, bonded to W; its own record has a doubt; its sort is unchecked against measurements. Its energy was slow to settle, probably as electrons drifted into a level that the hole pulls down, so every functional's value may include some or all of that transfer.", "r²SCAN": 202.33, "HSE06": 202.36, "PBEsol": 202.38}], "agreement": {"margin": 0.1, "all methods": {"on_each_member's_sign": {"agree": 2, "disagree": 0}, "on_each_pair's_order": {"agree": 1, "disagree": 0}}, "HSE06 against r²SCAN": {"on_each_member's_sign": {"agree": 2, "disagree": 0}, "on_each_pair's_order": {"agree": 1, "disagree": 0}, "mean_difference": 0.03, "mean_absolute_difference_as_percent_of_the_mean_size": 0.0, "mean_absolute_difference_in_changes_between_members_as_percent_of_their_mean_size": 0.0}, "PBEsol against r²SCAN": {"on_each_member's_sign": {"agree": 2, "disagree": 0}, "on_each_pair's_order": {"agree": 1, "disagree": 0}, "mean_difference": 0.05, "mean_absolute_difference_as_percent_of_the_mean_size": 0.0, "mean_absolute_difference_in_changes_between_members_as_percent_of_their_mean_size": 0.0}}}, {"quantity": "shift from the substrate's own line, of a surface atom that the species has changed, in eV", "methods_and_checks": ["Plane-wave PAW DFT in VASP 6.6.1, as the difference of total energies with and without a core hole, corrected on a surface for the hole's periodic images. Each functional takes the same structure, which r²SCAN+rVV10 in our DFT code relaxed, mostly from a learned potential's proposal. Each element's binding energies are tied to one measured line, so the functionals' agreement on their size shows little, and it's their changes between members that test them. The runs have a frozen core, and on our test molecules r²SCAN's 2p shifts of Al, Si, P and S were on average 6 to 7% larger than all-electron PySCF's, by up to 0.6 eV, and some metals' were off by as large a share or more. A small shift whose initial- and final-state parts nearly cancel can be off by a larger one. A member with unlike atoms of an element gives the sort that its note names. Unless the quantity names an element, that atom can be of another element from one member to the next, as the one that binds comes first. Outside metals each face has its own zero, its vacuum level, so a change of binding energy between faces includes that of their potentials, and spectra wouldn't show it as it stands. Members can differ in their site and coverage, and their own records have the known errors."], "members": [{"member": "0", "note": "1s of surface O bonded to Al, and to W of the species; its sort is unchecked against measurements", "r²SCAN": 2.04, "HSE06": 2.09, "PBEsol": 1.99}, {"member": "1", "note": "1s of surface O bonded to 2 Al, and to W of the species; the mean of 1 at 0.05 and 1 at 0.75 in r²SCAN; its own record has a doubt; its sort is unchecked against measurements. At least one line's energy was slow to settle, probably as electrons drifted into a level that the hole pulls down, so every functional's value may include some or all of that transfer.", "HSE06": 0.44}]}]}